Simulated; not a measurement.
{"formula": "Y5RhPt2", "space_group": "Pbam", "property": "Bader charges", "method": {"name": "r²SCAN, with Bader's analysis of the density", "program": "our DFT code", "known_error": "In our tests on over 100 crystals, our DFT code's and VASP's mean charges of an element differed by 0.01 e in the median, and by about 0.3 e at most, in perchlorates, where our DFT code's match a calculation with all the electrons."}, "notes": ["Sites are numbered by element in the order of the structure's list, and are given only where an element's atoms differ by 0.05 e or more.", "A Bader charge is not an oxidation state: in a salt it's usually smaller, and in an alloy it also counts how the atoms share the space.", "Our own script averages the atoms' charges, and gives any maximum of the density on a bond between two like atoms of a non-metal or metalloid to those atoms.", "Electrons between the atoms, as in an electride, count as an atom's unless the density has a maximum there.", "The values leave out spin–orbit coupling."], "structure": {"cell": {"a": 7.759, "b": 12.013, "c": 4.221}, "sites": [["Y", "2a", 0, 0, 0], ["Y", "4g", 0.1651, 0.2995, 0], ["Y", "4h", 0.1749, 0.5926, 0.5], ["Rh", "2c", 0, 0.5, 0], ["Pt", "4h", 0.0376, 0.8261, 0.5]], "relaxed_in": "r²SCAN", "starting_structure": "a calculated one from the Alexandria database"}, "values": {"mean_charges_e": {"Y": 1.54, "Rh": -2.68, "Pt": -2.52}, "charges_of_unlike_sites_e": {"Y1": 1.5, "Y2": 1.63, "Y3": 1.48}, "mean_basin_volumes_Å3": {"Y": 17.2, "Rh": 36.3, "Pt": 37.1}}, "ground_state": {"method": "r²SCAN", "program": "our DFT code", "energy_above_hull_meV_per_atom": 30, "magnetic_order": "none"}, "run_times": {"this_property": ["Our DFT code, r²SCAN single point with Bader charges (16 atoms, 240 k-points): 21 s on 16 vCPUs (AMD EPYC)."]}}